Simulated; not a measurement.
{"formula": "Pt3P2S8", "space_group": "P-3m1", "property": "electric field gradients and quadrupole couplings", "method": {"name": "r²SCAN+rVV10", "program": "dft", "known_error": "In our tests on 74 crystals, 83 quadrupole couplings of various elements lay typically 10% from the measured ones, and within 25% four times in five, though small ones can be far off."}, "notes": ["The gradients are for atoms at rest. Vzz is the tensor's principal value of largest size. A coupling is the size of eQVzz/h, for the isotope's tabulated quadrupole moment Q (Stone, IAEA, INDC(NDS)-0833, 2021). A site's number counts its element's sites in the structure's order.", "Spin–orbit coupling is left out, which can move the gradients at and beside Pt. In our tests it moved some heavy elements' by next to nothing, and Bi's in Bi₂Se₃ by over half.", "The remaining notes are on the crystal's structure and ground state.", "The gap in r²SCAN+rVV10 is typically 20 to 30% too narrow, by our tests.", "With spin–orbit coupling a gap in r²SCAN+rVV10 is usually too narrow, so it needn't be nearer the real one than the gap without."], "structure": {"cell": {"a": 6.949, "c": 7.352}, "sites": [["Pt", "3e", 0.5, 0, 0], ["P", "2d", "1/3", "2/3", 0.3327], ["S", "2d", "1/3", "2/3", 0.5918], ["S", "6i", 0.1815, 0.8185, 0.1795]], "relaxed_in": "r²SCAN+rVV10", "starting_structure": "a calculated one, made by putting other elements into a structure from the Materials Project or the Crystallography Open Database and relaxing it with the learned potential PET-OMat"}, "values": {"sites": {"Pt": {"Vzz_1e21_V_per_m2": null}, "P": {"Vzz_1e21_V_per_m2": -6.22, "asymmetry": 0.0}, "S1": {"Vzz_1e21_V_per_m2": 14.7, "asymmetry": 0.0, "Vzz_axis": "along c (towards a neighbouring P)", "isotope": "33S", "quadrupole_coupling_size_MHz": 24.7, "highest_NQR_line_MHz": 12.4}, "S2": {"Vzz_1e21_V_per_m2": 10.4, "asymmetry": 0.7, "Vzz_axis": "at 18° to its shortest bond (to P)", "isotope": "33S", "quadrupole_coupling_size_MHz": 17.5, "highest_NQR_line_MHz": 9.45}}}, "ground_state": {"method": "r²SCAN+rVV10", "program": "dft", "energy_above_hull_meV_per_atom": 53, "magnetic_order": "none"}, "notes_on_the_results": {"notes": ["In 10²¹ V/m², Vzz comes out as +3.81 (asymmetry 0.40) at Pt. That isn't given as a value, since it's what is left of large parts that cancel, on which our codes have disagreed.", "By Löwdin's projections, S1's p orbital along the axis of Vzz holds 1.18 electrons, and the two across it 1.66 each on average; S2's p orbital along the axis of Vzz holds 1.25 electrons, and the two across it 1.56 each on average. These counts move charge from anions to cations, so they compare only between sites with like neighbours, and to about 0.03 electron. In our tests such counts followed large changes of a gradient, but not always those of about 10%."]}, "run_times": {"this_property": ["r²SCAN+rVV10 single point with electric field gradients (13 atoms, 135 k-points): 17 s on 4 vCPUs (AMD EPYC).", "r²SCAN+rVV10 single point (13 atoms, 135 k-points): 21 s on 4 vCPUs (AMD EPYC).", "Together these used 2.5 vCPU-minutes."]}}